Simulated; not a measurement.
{"formula": "La4RuCl5", "space_group": "C2/m", "property": "Bader charges", "method": {"name": "r²SCAN+rVV10, with Bader's analysis of the density", "program": "our DFT code", "known_error": "In our tests on over 100 crystals, our DFT code's and VASP's mean charges of an element differed by 0.01 e in the median, and by about 0.3 e at most, in perchlorates, where our DFT code's match a calculation with all the electrons."}, "notes": ["Sites are numbered by element in the order of the structure's list, and are given only where an element's atoms differ by 0.05 e or more.", "A Bader charge is not an oxidation state: in a salt it's usually smaller, and in an alloy it also counts how the atoms share the space.", "Our own script averages the atoms' charges, and gives any maximum of the density on a bond between two like atoms of a non-metal or metalloid to those atoms.", "Electrons between the atoms, as in an electride, count as an atom's unless the density has a maximum there."], "caution": "The crystal's structure or ground state is in some doubt; see the notes after the results.", "values": {"mean_charges_e": {"La": 1.54, "Ru": -2.13, "Cl": -0.8}, "charges_of_unlike_sites_e": {"La1": 1.46, "La2": 1.61, "Cl1": -0.84, "Cl2": -0.77, "Cl3": -0.82}, "mean_basin_volumes_Å3": {"La": 24.7, "Ru": 34.1, "Cl": 31.7}}, "structure": {"cell": {"a": 17.626, "b": 4.319, "c": 8.497, "beta": 115.6}, "sites": [["La", "4i", 0.1548, 0, 0.0616], ["La", "4i", 0.4628, 0, 0.7231], ["Ru", "2a", 0, 0, 0], ["Cl", "2c", 0, 0, 0.5], ["Cl", "4i", 0.292, 0, 0.6816], ["Cl", "4i", 0.3516, 0, 0.1829]], "relaxed_in": "r²SCAN+rVV10", "starting_structure": "a calculated one from the Alexandria database"}, "ground_state": {"method": "r²SCAN+rVV10", "program": "our DFT code", "energy_above_hull_meV_per_atom": 44, "magnetic_order": "none"}, "notes_on_the_results": {"notes": ["The remaining notes are on the crystal's structure and ground state.", "The crystal's relaxation moved far from the starting structure."]}, "run_times": {"this_property": ["Our DFT code, r²SCAN+rVV10 single point with Bader charges (10 atoms, 384 k-points): 23 s on 16 vCPUs (Intel Xeon)."]}}